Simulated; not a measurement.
{"formula": "Ag4CuCl5", "space_group": "R3m", "property": "refractive index and optical absorption", "method": {"name": "r²SCAN+rVV10 by independent particles, moved to HSE06's gap, without excitons, local fields, phonons or spin–orbit coupling", "program": "dft", "known_error": "In our tests on 54 crystals with direct gaps over 1.2 eV, it missed the refractive index measured below the gap by 3% on average, while Abbe numbers were about a quarter too high, and absorption near the edge was often only half the measured."}, "notes": ["The onsets share the error of HSE06's gap. In our tests on 80 compounds of Cu or Ag, HSE06 missed the measured gap by 0.35 eV on average, and was usually too narrow.", "The remaining notes are on the crystal's structure and ground state.", "r²SCAN binds monovalent Cu in halides too weakly against divalent Cu and the metal, by 0.3 to 0.5 eV for each Cu atom in our tests against measurement. So it makes the real CuCl, CuBr and CuI unstable, and halides with less Cu too stable.", "r²SCAN+rVV10 puts Cu's and Ag's filled d levels too high, so such a compound's gap is typically 1 to 2 eV too narrow, and can close."], "caution": "Some of these results are doubtful; see the notes after them.", "values": {"refractive_index_at_long_wavelengths": 1.98, "electronic_permittivity": 3.9, "refractive_index_at_589_nm": 2.13, "refractive_index_at_589_nm_by_polarisation": {"across c": 1.98, "along c": 2.41}, "birefringence_at_long_wavelengths": 0.155, "birefringence_at_589_nm": 0.434, "abbe_number": null, "onset_of_direct_absorption_at_1_per_μm_eV": 1.87, "onset_above_band_gap_eV": 0.04, "onset_of_direct_absorption_at_10_per_μm_eV": 4.35, "direct_absorption_at_589_nm_per_μm": 1.8, "efficiency_of_an_ideal_solar_cell_0.5_μm_thick_by_direct_absorption_percent": 23.5}, "structure": {"cell": {"a": 3.831, "c": 55.392}, "sites": [["Ag", "3a", 0, 0, 0], ["Ag", "3a", 0, 0, 0.1943], ["Ag", "3a", 0, 0, 0.4029], ["Ag", "3a", 0, 0, 0.5972], ["Cu", "3a", 0, 0, 0.7953], ["Cl", "3a", 0, 0, 0.0446], ["Cl", "3a", 0, 0, 0.2389], ["Cl", "3a", 0, 0, 0.4477], ["Cl", "3a", 0, 0, 0.6418], ["Cl", "3a", 0, 0, 0.8359]], "relaxed_in": "r²SCAN+rVV10", "starting_structure": "a calculated one from the Alexandria database"}, "ground_state": {"method": "r²SCAN+rVV10", "program": "dft", "energy_above_hull_meV_per_atom": 89, "magnetic_order": "none"}, "notes_on_the_results": {"notes": ["Every transition is moved up by 1.37 eV, which makes the least direct gap 1.83 eV, as in HSE06. That is also its band gap.", "The transition across r²SCAN+rVV10's least direct gap, at Γ, is weak: its Kane energy 2|p|²/m is 0.19 eV, as a mean over polarisations (0.28 across c and 0.00 along c). That is summed over the 2 transitions within about 0.03 eV of the lowest. The first transition at that point whose mean Kane energy is 1 eV or more lies 3.03 eV higher.", "Some polarisation reaches 1 per μm at 1.85 eV, and at 2.11 eV all of them do, a spread of 0.26 eV. By axis, it is first reached at 1.85 eV across c and 2.11 eV along c.", "Up to 9 eV, the mean ε₂, smoothed by 0.1 eV, has peaks of 0.70 at 2.5 eV and 3.0 at 7.6 eV.", "Light of 589 nm lies above the direct gap, so the index there is the real part of a complex one, which we haven't tested and which can change fast with the wavelength. The mean index doesn't rise from 656 nm to 486, where it is 2.12 and 2.04, so it has no Abbe number.", "Sunlight (AM1.5G) offers 18.8 mA/cm² above the band gap of 1.83 eV, of which a film 500 nm thick on a mirror, with no reflection at its front, absorbs 16.7. With only the radiative loss of a perfect absorber with that gap, a film's efficiency would be 23.5%. That is as uncertain as the absorption near the edge.", "The shift exceeds the gap that it corrects, so the strength of the absorption near the edge is uncertain.", "Spin–orbit coupling, which is left out, narrows the band gap by 0.05 eV, and may move the onsets by as much."]}, "run_times": {"this_property": ["HSE06 single point with band energies (10 atoms, 100 k-points, bands at 2 k-points): 73 s on 16 vCPUs (Intel Xeon).", "r²SCAN+rVV10 single point with independent-particle optics (10 atoms, 169 k-points, 109 bands, k·p interpolation between the k-points): 89 s on 4 vCPUs (Intel Xeon).", "r²SCAN+rVV10 single point with independent-particle optics (10 atoms, 169 k-points, 1 k-point for the optics, 13 empty bands): 72 s on 4 vCPUs (Intel Xeon).", "Together these used 30 vCPU-minutes."]}}